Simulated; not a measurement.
{"formula": "La2GeSi2", "space_group": "C2/m", "property": "relaxed structure and formation energy", "method": {"name": "r²SCAN", "program": "dft", "known_error": "On alloys and other crystals with few anions or none in our tests, it missed measured formation enthalpies by 0.05 eV per atom and volumes by 1.5% on average. Its competing phases and elements may have used any of our builds. Put on one zero, their energies agreed within 0.13 meV per atom in nine of ten, but about one magnetic run in fifty ended in another state."}, "notes": ["A learned potential took the relaxation's first steps, and DFT finished it. No distortion of lower symmetry was looked for, except any that an order of spins or orbitals brings, so the crystal may be unstable against one.", "The hull is built from a list of measured and predicted phases of these elements, in the same method. Most of those were relaxed by a learned potential and then loosely by DFT, which in a few left the potential's cell as it was.", "The states at the Fermi level are averaged over about 0.1 eV.", "A label such as La1 counts that element's sites, in the structure's order.", "The formation energy is relative to double hcp La, diamond Ge and diamond Si.", "Our list of phases has no other structure of this formula, so none was compared."], "structure": {"cell": {"a": 11.234, "b": 4.399, "c": 10.86, "beta": 115.52}, "sites": [["La", "4i", 0.1056, 0, 0.4029], ["La", "4i", 0.2921, 0, 0.8602], ["Ge", "4i", 0.4405, 0, 0.1912], ["Si", "4i", 0.0231, 0, 0.9052], ["Si", "4i", 0.3896, 0, 0.3938]], "relaxed_in": "r²SCAN", "before_relaxation": {"source": "a calculated one from the Alexandria database", "space_group": "C2/m", "cell": {"a": 11.216, "b": 4.392, "c": 10.917, "beta": 116.12}, "sites": [["La", "4i", 0.1052, 0, 0.4034], ["La", "4i", 0.2925, 0, 0.859], ["Ge", "4i", 0.4391, 0, 0.1908], ["Si", "4i", 0.0225, 0, 0.9053], ["Si", "4i", 0.3881, 0, 0.3947]]}}, "values": {"formation_energy_eV_per_atom": -0.735, "energy_above_hull_meV_per_atom": 80, "cohesive_energy_eV_per_atom": 4.95, "band_gap_eV": 0.0, "states_at_fermi_level_per_eV_per_atom": 0.43, "unenhanced_sommerfeld_coefficient_mJ_per_K2_per_mol_of_atoms": 1.02, "density_g_per_cm3": 5.58, "volume_Å3_per_atom": 24.21, "magnetic_order": "none", "dimensions_of_bonding": 3, "is_polar": false, "nearest_neighbours_Å": {"Si–Si": 2.33, "Ge–Si": 2.5, "La–Si": 3.02, "La–Ge": 3.14}, "neighbours": {"La1": "6 Si at 3.02 to 3.24 Å, 2 Ge at 3.14 Å and 3 La (2 at 3.73 and 1 at 3.79 Å)", "La2": "4 Ge (1 at 3.25, 2 at 3.27 and 1 at 3.28 Å) and 7 Si at 3.26 to 3.43 Å", "Ge": "3 Si (1 at 2.50 and 2 at 2.54 Å) and 6 La at 3.14 to 3.28 Å", "Si1": "1 Si at 2.33 Å, 2 Ge at 2.54 Å and 6 La at 3.02 to 3.33 Å", "Si2": "1 Ge at 2.50 Å, 1 Si at 2.56 Å (Ge–Si–Si 107°) and 7 La at 3.10 to 3.43 Å"}, "lowest_mixture_of_other_formulas": [{"formula": "La3Ge2Si2", "space_group": "C2/m", "share_of_atoms": 0.61, "formation_energy_eV_per_atom": -0.859, "structure_is_from": "Alexandria"}, {"formula": "La6Si11", "space_group": "P2_1/c", "share_of_atoms": 0.349, "formation_energy_eV_per_atom": -0.733, "structure_is_by_analogy": true}, {"formula": "La3Ge5", "space_group": "Fdd2", "share_of_atoms": 0.041, "formation_energy_eV_per_atom": -0.855, "structure_is_from": "the Materials Project"}], "energy_above_that_mixture_meV_per_atom": 80}, "notes_on_the_results": {"notes": ["No lower state came from starting with parallel or opposed spins."]}, "run_times": {"relaxation_and_ground_state": ["The learned potential PET-MAD, first guess at the structure, which DFT may not use (10 atoms): 13 s on 4 vCPUs (AMD EPYC).", "r²SCAN single point, 3 runs (10 atoms): from 13 s (128 k-points, light settings) to 18 s (48 k-points, spin-polarised) on 4 vCPUs, summing to 47 s.", "r²SCAN single point, 9 runs: from 8 s to 18 s (both of those: 10 atoms, 128 k-points, spin-polarised, light settings) on 16 vCPUs, summing to 2.0 min.", "r²SCAN relaxation (10 atoms, 200 k-points, 6 steps): 19 s on 16 vCPUs (AMD EPYC).", "r²SCAN single point with band energies (10 atoms, 200 k-points, bands at 278 k-points): 15 s on 16 vCPUs (AMD EPYC).", "Together these used 45 vCPU-minutes."]}}